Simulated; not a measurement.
{"formula": "LaSc3S6", "space_group": "P2_1/m", "property": "Seebeck coefficient against doping and temperature", "of": {"carriers": "electrons"}, "method": {"name": "Boltzmann equation at a constant relaxation time, on r²SCAN's bands with spin–orbit coupling", "program": "The DFT code and BoltzTraP2 26.3.1", "known_error": "In our tests on 18 doped crystals with gaps under 1 eV in r²SCAN, it missed 76 measured coefficients by 24 μV/K in the median, and nine in ten by under 100. Our checks add no k-points between the lines that a note describes, so a value can occasionally be off by several times what they show, above all where many bands cross near an edge, as in a supercell."}, "notes": ["Each mass is that of one parabolic band with as many electrons and the same conductivity or Seebeck coefficient. Those are of the electrons alone, and count the undoped crystal's own among them.", "The values without an axis are for grains of all orientations side by side. In so low a symmetry the axes are the conductivity's principal ones, which are found anew at each doping and temperature.", "While one sign of carrier conducts, the coefficient depends on how the relaxation time changes with energy, and not on its length. The second set of values has scattering in proportion to the density of states, which in doped crystals missed measurements by more, nearly always falling short, and sometimes had the wrong sign.", "The highest power factor is sought among the dopings of 10¹⁷ to 10²¹ per cm³ that give the coefficient the carriers' own sign, and leave the Fermi level within 0.5 eV of the gap.", "Doping only moves the Fermi level in the static crystal's bands, which is crude at 10²¹ per cm³. Phonon drag and polarons are left out, and whether the crystal can be so doped or so heated isn't calculated."], "caution": "Some of these results are doubtful; see the notes after them.", "values": {"net_doping_per_cm3": [1e+18, 1e+19, 1e+20, 1e+21], "seebeck_coefficient_microvolt_per_K": {"300 K": [-476, -281, -110, -16], "600 K": [-562, -364, -175, -38], "900 K": [-534, -409, -216, -60]}, "seebeck_coefficient_with_scattering_by_density_of_states_microvolt_per_K": {"300 K": [-431, -237, -73, -13], "600 K": [-514, -317, -133, -26], "900 K": [-479, -366, -177, -39]}, "seebeck_coefficient_by_axis_microvolt_per_K": {"best conducting": {"300 K": [-477, -282, -113, -19], "600 K": [-570, -373, -186, -43], "900 K": [-586, -423, -231, -65]}, "second": {"300 K": [-469, -273, -98, -9], "600 K": [-538, -340, -146, -30], "900 K": [-489, -372, -176, -51]}, "third": {"300 K": [-486, -291, -117, 11], "600 K": [-567, -370, -177, -7], "900 K": [-435, -404, -209, -30]}}, "conductivity_over_relaxation_time_1e18_per_ohm_m_s": {"300 K": [0.035, 0.35, 3.3, 19], "600 K": [0.032, 0.32, 3.0, 19], "900 K": [0.031, 0.29, 2.7, 19]}, "conductivity_over_relaxation_time_by_axis_1e18_per_ohm_m_s": {"best conducting": {"300 K": [0.057, 0.57, 5.5, 44], "600 K": [0.054, 0.54, 5.3, 44], "900 K": [0.055, 0.51, 5.0, 43]}, "second": {"300 K": [0.029, 0.28, 2.6, 7.7], "600 K": [0.023, 0.23, 2.1, 8.8], "900 K": [0.02, 0.18, 1.6, 9.0]}, "third": {"300 K": [0.018, 0.18, 1.9, 3.8], "600 K": [0.018, 0.18, 1.7, 4.5], "900 K": [0.019, 0.16, 1.5, 5.1]}}, "undoped_seebeck_coefficient_microvolt_per_K": {"600 K": 107, "900 K": 52}, "undoped_seebeck_coefficient_with_scattering_by_density_of_states_microvolt_per_K": {"600 K": 233, "900 K": 122}, "undoped_seebeck_coefficient_by_axis_microvolt_per_K": {"best conducting": {"600 K": 596, "900 K": -243}, "second": {"600 K": -320, "900 K": 396}, "third": {"600 K": -111, "900 K": -27}}, "undoped_conductivity_over_relaxation_time_1e18_per_ohm_m_s": {"600 K": 0.00035, "900 K": 0.013}, "undoped_conductivity_over_relaxation_time_by_axis_1e18_per_ohm_m_s": {"best conducting": {"600 K": 0.00045, "900 K": 0.017}, "second": {"600 K": 0.00041, "900 K": 0.016}, "third": {"600 K": 0.00021, "900 K": 0.0074}}, "undoped_carriers_of_each_sign_per_cm3": {"600 K": 4900000000000000.0, "900 K": 2.1e+17}, "fermi_level_above_the_conduction_band_bottom_eV": {"300 K": [-0.08, -0.02, 0.08, 0.37], "600 K": [-0.21, -0.09, 0.05, 0.37], "900 K": [-0.37, -0.19, 0.01, 0.36]}, "conductivity_mass_in_electron_masses": {"300 K": [0.81, 0.81, 0.85, 1.5], "600 K": [0.89, 0.89, 0.93, 1.5], "900 K": [0.98, 0.99, 1.0, 1.5]}, "seebeck_mass_in_electron_masses": {"300 K": [0.88, 0.88, 0.87, 0.51], "600 K": [0.85, 0.85, 0.83, 0.64], "900 K": [0.81, 0.81, 0.79, 0.68]}, "highest_power_factor_over_relaxation_time_1e10_W_per_m_K2_s": {"300 K": 4.1, "600 K": 9.4, "900 K": 14}, "doping_at_that_power_factor_per_cm3": {"300 K": 6e+19, "600 K": 1e+20, "900 K": 2e+20}, "seebeck_coefficient_at_that_power_factor_microvolt_per_K": {"300 K": -139, "600 K": -161, "900 K": -170}, "gap_of_these_bands_eV": 0.96}, "structure": {"cell": {"a": 10.72, "b": 3.838, "c": 10.926, "beta": 109.42}, "sites": [["La", "2e", 0.0553, 0.25, 0.2008], ["Sc", "2e", 0.1612, 0.25, 0.5912], ["Sc", "2e", 0.4513, 0.25, 0.3364], ["Sc", "2e", 0.6766, 0.25, 0.9986], ["S", "2e", 0.1286, 0.25, 0.9649], ["S", "2e", 0.3892, 0.25, 0.5536], ["S", "2e", 0.477, 0.25, 0.1117], ["S", "2e", 0.7189, 0.25, 0.7654], ["S", "2e", 0.7952, 0.25, 0.252], ["S", "2e", 0.9189, 0.25, 0.5847]], "relaxed_in": "r²SCAN", "starting_structure": "a calculated one from the Alexandria database"}, "ground_state": {"method": "r²SCAN", "program": "dft", "energy_above_hull_meV_per_atom": 32, "magnetic_order": "none"}, "notes_on_the_results": {"notes": ["The undoped crystal's own electrons and holes change the coefficient by 10 μV/K or more up to 10¹⁸ per cm³ at 900 K, and the second set's often at heavier doping and lower temperature too. Those values hang on the gap, and on giving electrons and holes the same relaxation time. r²SCAN usually makes a gap too narrow. HSE06 gives these bands a gap of 1.45 eV.", "The bands have a gap of 0.96 eV, against a gap of 0.97 eV without spin–orbit coupling. r²SCAN puts empty f bands too low and filled ones too high, so these results would be unreliable if the narrow f bands of La lay near a band edge, which this calculation doesn't tell.", "Within 0.3 eV of their bottom, the conduction bands have minima at Γ (one valley).", "The sums count the calculated bands' states within 1.2 eV of the band edges, with BoltzTraP2's limit on the Fermi function's argument (fd._FD_XMAX) set to 60. For the second set, our script finds the mean squared velocity at each energy in bins of 0.005 meV, on up to eight randomly shifted k-meshes.", "BoltzTraP2 interpolated the bands from 306 k-points that symmetry leaves distinct, and misses further points near the edges by about 1 meV. The crystal's lattice planes lie up to 10.3 Å apart, so each k-point near a band edge was put on a line of 12 across the zone, at right angles to those planes. As a check, the sums were repeated with lines of half as many, and with a Fourier series that is smoother from one line to the next, each time with other random shifts. That changes the given tables of Seebeck coefficients and conductivities by 3% or less, with a coefficient's size taken as at least 86 μV/K and at most 500.", "The undoped values hang on the gap, and the coefficient above all on the assumption that electrons and holes have the same relaxation time. At 600 K they hold only for a perfect crystal, since a real one's defects can outnumber so few carriers. At 300 K so few carriers cross the gap that they aren't given.", "The remaining notes are on the crystal's structure and ground state.", "At its size, the gap in r²SCAN is typically 20 to 40% too narrow, by our tests, and can be under half the real one."]}, "run_times": {"this_property": ["r²SCAN+SOC single point with band energies, 3 runs (20 atoms, 48 k-points): from 37 s (bands at 30 k-points) to 79 s (bands at 75 k-points) on 16 vCPUs (Intel Xeon), summing to 2.9 min.", "r²SCAN+SOC single point with band energies (20 atoms, 48 k-points, bands at 171 k-points): 2.0 min on 16 vCPUs (Intel Xeon).", "BoltzTraP2, band interpolation and Boltzmann transport, 3 runs (20 atoms, 13 bands): from 10 s (243 irreducible k-points) to 11 s (306 irreducible k-points) on 4 vCPUs (AMD EPYC), summing to 31 s.", "BoltzTraP2, band interpolation and search for valleys (20 atoms, 13 bands, 141 irreducible k-points): 3 s on 4 vCPUs (AMD EPYC).", "Together these used 81 vCPU-minutes."]}}